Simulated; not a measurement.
{"formula": "AgBiSe2", "space_group": "R-3m", "property": "band gap", "method": {"name": "HSE06, without phonons or spin–orbit coupling, but for the values that name the coupling", "program": "dft", "known_error": "In our tests on 56 compounds of Tl, Pb or Bi, HSE06 without spin–orbit coupling missed the measured gap by 0.5 eV on average, and was usually too wide."}, "notes": ["HSE06's band edges were sought on its k-mesh, at points where the ground state's bands lie at or near their edges, and where its own levels pointed to a narrower gap. So a place that symmetry doesn't fix is usually taken from those bands, and is only rough.", "The change that spin–orbit coupling makes to the gap is from HSE06 made self-consistent with it.", "In our tests on 16 gaps under 4 eV, HSE06 with the coupling was 0.2 eV narrower than measured on average, and it can be 1 eV narrower in an ionic crystal.", "Coordinates of k are in the reciprocal axes of the conventional cell.", "The remaining notes are on the crystal's structure and ground state.", "A crystal with this formula and space group has been made, but this one began from another, predicted structure, and needn't have the same arrangement of atoms."], "caution": "The crystal's structure or ground state is in some doubt; see the notes after the results.", "values": {"band_gap_eV": 1.67, "gap_type": "indirect", "valence_top_at": "near k = (0.29, 0.29, 1.5)", "conduction_bottom_at": "zone-boundary point k = (0, 0, 1.5)", "least_direct_gap_eV": 2.19, "least_direct_gap_at": "near k = (0.24, 0, 0.51)", "band_gap_with_spin_orbit_eV": 1.1, "least_direct_gap_with_spin_orbit_eV": 1.63}, "measured": ["Measured on AgBiSe2 (P-3m1): band gap 0.6 eV (at an unstated temperature)."], "structure": {"cell": {"a": 4.247, "c": 24.24}, "sites": [["Ag", "3a", 0, 0, 0], ["Bi", "3b", 0, 0, 0.5], ["Se", "6c", 0, 0, 0.1009]], "relaxed_in": "r²SCAN+rVV10", "starting_structure": "a calculated one from the Alexandria database"}, "ground_state": {"method": "r²SCAN+rVV10", "program": "dft", "energy_above_hull_meV_per_atom": 150, "band_gap_eV": 1.36, "band_gap_with_spin_orbit_eV": 0.82, "magnetic_order": "none"}, "notes_on_the_results": {"notes": ["The remaining notes are on the crystal's structure and ground state.", "The crystal lies 150 meV per atom above another structure of this formula, one from the Materials Project in space group R-3m too but with its atoms arranged differently."]}, "run_times": {"this_property": ["HSE06 single point with band energies, 3 runs (4 atoms): from 11 s (32 k-points, bands at 3 k-points) to 26 s (196 k-points, bands at 5 k-points) on 16 vCPUs (Intel Xeon), summing to 58 s.", "HSE06+SOC single point with band energies (4 atoms, 32 k-points, bands at 3 k-points): 78 s on 16 vCPUs (Intel Xeon).", "Together these used 36 vCPU-minutes."]}}